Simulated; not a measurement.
{"formula": "MgTe", "space_group": "P6_3/mmc", "property": "Raman spectrum", "method": {"name": "harmonic modes at Γ, from force constants by displacements in r²SCAN+rVV10, and Born charges and Raman tensors by perturbation theory in r²SCAN, with Placzek's formula for a powder's areas at 532 nm and 300 K, off resonance", "program": "The DFT code, with our own scripts for the modes, their symmetries and their areas", "known_error": "In our tests on 40 insulators, half of 110 measured Raman lines were met within 1.4%, and nine in ten within 7%; the line of largest area was the one that is measured strongest in 8 of 10 crystals (whose spectra we took from memory), and no efficiency was set against a measured one."}, "notes": ["The values leave out spin–orbit coupling.", "The remaining notes are on the crystal's structure and ground state.", "The gap in r²SCAN+rVV10 is typically 20 to 30% too narrow, by our tests.", "With spin–orbit coupling a gap in r²SCAN+rVV10 is usually too narrow, so it needn't be nearer the real one than the gap without."], "caution": "Some of these results are doubtful; see the notes after them.", "values": {"lines_allowed_by_symmetry": 1, "strongest_line_cm-1": 95, "strongest_line_percent_of_area": 100, "strongest_line_efficiency_1e-9_per_cm_per_sr": 52, "total_efficiency_1e-9_per_cm_per_sr": 52, "lines": [{"frequency_cm-1": 95, "symmetry": "E2g", "area_percent_of_strongest": 100, "kinetic_energy_and_motion": "Te 100%"}], "optical_modes_by_where_symmetry_allows_them": {"Raman": "E2g", "infrared": "A2u + E1u", "neither Raman nor infrared": "B1g + B2u + E2u"}, "mean_electronic_permittivity": 7.6}, "structure": {"cell": {"a": 4.191, "c": 6.839}, "sites": [["Mg", "2a", 0, 0, 0], ["Te", "2c", "1/3", "2/3", 0.25]], "relaxed_in": "r²SCAN+rVV10", "starting_structure": "a calculated one from the Open Quantum Materials Database"}, "ground_state": {"method": "r²SCAN+rVV10", "program": "dft", "energy_above_hull_meV_per_atom": 23, "magnetic_order": "none"}, "notes_on_the_results": {"notes": ["With a least direct gap of only 2.79 eV in r²SCAN+rVV10, the Raman strengths are rough, and in our test a gap of 1.2 eV gave ZnO the wrong strongest line. They grow fast as a gap narrows, so any error in the gap shows in them, and a laser of 2.33 eV that is near the real gap, or above it, gives other strengths, by resonance.", "A separate calculation of its harmonic spectrum, by frozen waves, found no imaginary mode at its own wavevectors.", "The remaining notes are on the crystal's structure and ground state.", "The crystal lies 23 meV per atom above another structure of this formula, a measured one (COD 1538744) in space group P6_3mc."]}, "run_times": {"this_property": ["r²SCAN+rVV10 finite-difference Γ-point phonons with their ground state (4 atoms, 196 k-points): 25 s on 4 vCPUs (AMD EPYC).", "r²SCAN DFPT permittivity and Born charges with their ground state (4 atoms, 196 k-points, 600-point k-mesh for the density and further k-points of its own for the field's response): 27 s on 4 vCPUs (AMD EPYC).", "r²SCAN DFPT Raman tensors and χ⁽²⁾ with their ground state (4 atoms, 144 k-points, 700-point k-mesh for the density and further k-points of its own for the field's response): 36 s on 16 vCPUs (AMD EPYC).", "Together these used 13 vCPU-minutes."]}}